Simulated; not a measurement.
{"formula": "PrRhIn5", "space_group": "P4/mmm", "property": "dilute substitutional solute", "of": {"solute": "La"}, "method": {"name": "r²SCAN supercell, relaxed in a fixed cell and corrected for its strain", "program": "our DFT code", "known_error": "In pure non-magnetic metals, plain r²SCAN missed 22 measured heats of solution by 0.13 eV on average and up to 0.5, 32 changes of volume by 0.6 Å³ and up to 3.8, with transition metals' the worst, and 18 bindings with a vacancy by 0.07 eV and up to 0.2, and all three heats at saturation were 0.3 to 0.7 eV too high; no compound was checked."}, "notes": ["One atom of La took the place of one of Pr or In or Rh in a supercell of 56 atoms that repeats every 12.0 Å, and the atoms were relaxed in the fixed cell. Each of four unlike sites was calculated.", "An element's sites are numbered in the order in which the structure lists them.", "The remaining notes are on the crystal's structure and ground state.", "Pr is calculated as trivalent, with its 4f electrons held in the core, so their moment and levels are left out. Its PAW file is pslibrary's, regenerated with an added f projector that was set by agreement with VASP."], "values": {"replaces": "Pr", "heat_of_solution_from_its_element_eV": -2.49, "chemical_potential_of_the_replaced_atom_for_that_heat_from_its_element_eV": -2.47, "heat_of_solution_at_saturation_eV": 0.0, "change_of_volume_Å3_per_solute_atom": 3.3}, "structure": {"cell": {"a": 4.671, "c": 7.599}, "sites": [["Pr", "1a", 0, 0, 0], ["Rh", "1b", 0, 0, 0.5], ["In", "1c", 0.5, 0.5, 0], ["In", "4i", 0, 0.5, 0.3068]], "relaxed_in": "r²SCAN", "starting_structure": "a calculated one from the Materials Project"}, "ground_state": {"method": "r²SCAN", "program": "our DFT code", "energy_above_hull_meV_per_atom": 0, "magnetic_order_without_4f_moments": "none"}, "notes_on_the_results": {"notes": ["Its heat of solution on Pr is −2.49 eV, counted from double hcp La (space group P6_3/mmc), so dissolving it gives off heat. That is for the growth of the host that favours the solute most, with a chemical potential, counted from the element at 0 K, of −2.47 eV for Pr, in equilibrium with elemental In and solid Rh₂In₉ (structure by analogy). The heat would be −0.06 eV on In2, 0.83 eV on In1 and 2.12 eV on Rh, in the growth that favours each. So those differences needn't be site preferences. The La prefers the site of Pr to that of In2 by 2.83 eV where the host is grown poorest in Pr, the site of Pr to that of In2 by 1.39 eV where it is poorest in In, and the site of Pr to that of In2 by 2.74 eV where it is poorest in Rh. At saturation the heat on Pr is 0.00 eV, with chemical potentials, counted from the elements at 0 K, of −2.50 eV for La and −2.48 eV for Pr, in equilibrium with solid LaRhIn₅ from the Materials Project. With little or no cost even then, it may dissolve far beyond the dilute limit, or form a compound that isn't listed.", "With the La on Pr, relaxing moves the nearest atoms: 12 In by 0.01 Å outwards; 2 Rh by under 0.01 Å. The La stays on the site, and as nearest neighbours has 12 In at 3.31 Å and 2 Rh at 3.80 Å. By the cell's stress and the host's bulk modulus, each atom of La would swell the crystal by 3.3 Å³, or 14% of a mean atom's volume. This state has no moments, and no run started with one on the solute.", "On In2 the La would change the volume by +14.2 Å³, and has 2 Rh at 2.79 Å, 7 In at 3.13 to 3.39 Å and 2 Pr at 3.39 Å. On In1 it would change the volume by +16.2 Å³, and has 8 In at 3.32 Å and 4 Pr at 3.40 Å. On Rh it would change the volume by +39.7 Å³, ends 0.81 Å off the site, and has 8 In at 2.94 to 3.27 Å.", "No site between the atoms was calculated. Each cell was relaxed again after the La had been pushed 0.3 Å off its place, so that no symmetry could hold it. That lowered the cell's energy by 0.17 eV for the lone La on Rh, and the results above are for that form. A lower form may still have been missed. Zero-point motion and the entropy of vibrations are left out. The 4f electrons of Pr are held in the core, so their moments are left out, and their number can't change."]}, "run_times": {"this_property": ["Choice of a supercell: 2 s on 16 vCPUs (AMD EPYC).", "Our DFT code, r²SCAN single point, 3 runs (7 atoms, 1,000 k-points): 23 to 26 s each on 4 vCPUs (Intel Xeon), summing to 73 s.", "Our DFT code, r²SCAN single point, 10 runs (56 atoms): from 20 s (16 k-points, spin-polarised) to 9.2 min (5×5×5 k-mesh) on 16 vCPUs, summing to 21 min.", "Our DFT code, r²SCAN relaxation in a fixed cell, 13 runs (56 atoms, 16 k-points): from 21 s (2 steps) to 3.2 min (5 steps) on 16 vCPUs, summing to 18 min.", "Together these used 11 vCPU-hours.", "Its runs, timed or not, include those on the perfect crystal, but not any shared ones behind its elements' energies and its competing phases."]}}